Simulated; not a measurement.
{"formula": "Ti3Ni3Pt2", "space_group": "Pmmm", "property": "plasma frequency and Fermi velocity", "method": {"name": "r²SCAN", "program": "The DFT code and BoltzTraP2 26.3.1", "known_error": "In our tests on 28 metals, its plasma frequencies missed the measured ones by 13% in the median and were mostly too high, most of all in the magnets Fe and FeSn, at 1.7 and 2.6 times the measured."}, "notes": ["BoltzTraP2 interpolated the bands from 322 irreducible k-points. The sums over the Fermi surface are at 300 K, without spin–orbit coupling. The plasma frequency is Drude's, unscreened. All electrons are taken to have one mean free path λ, which isn't calculated. Correlations that make electrons heavier are left out.", "These are the figures of the magnetic order that is given, and can change much with that order.", "The remaining notes are on the crystal's structure and ground state.", "r²SCAN can give a metal moments that are too large, or that the real one lacks, and can choose the wrong order."], "caution": "The crystal's structure or ground state is in some doubt; see the notes after the results.", "structure": {"cell": {"a": 3.73, "b": 3.781, "c": 7.681}, "sites": [["Ti", "1a", 0, 0, 0], ["Ti", "2r", 0, 0.5, 0.2671], ["Ni", "1c", 0, 0, 0.5], ["Ni", "1f", 0.5, 0.5, 0], ["Ni", "1h", 0.5, 0.5, 0.5], ["Pt", "2s", 0.5, 0, 0.2583]], "relaxed_in": "r²SCAN", "starting_structure": "a calculated one from the Alexandria database"}, "values": {"plasma_frequency_eV": 3.78, "rms_fermi_velocity_1e5_m_per_s": 3.54, "resistivity_times_mean_free_path_1e-16_ohm_m2": 13.4, "lowest_plasma_frequency_eV": 3.12, "highest_plasma_frequency_eV": 4.8, "resistivity_times_mean_free_path_along_best_axis_1e-16_ohm_m2": 8.43, "resistivity_times_mean_free_path_along_worst_axis_1e-16_ohm_m2": 19.3, "spin_polarisation_of_current_percent": 1}, "ground_state": {"method": "r²SCAN", "program": "dft", "energy_above_hull_meV_per_atom": 83, "magnetic_order": "ferromagnetic", "kind_of_order_is_decided_in_this_method": false}, "notes_on_the_results": {"notes": ["The plasma frequency is 4.80 eV along a, 3.16 along b and 3.12 along c, with a root mean square of 3.78.", "The resistivity times λ is 8.43 × 10⁻¹⁶ Ω m² along a, 18.4 along b and 19.3 along c, with a harmonic mean of 13.4.", "The mean plasma frequency is 2.68 eV for the majority spin and 2.66 eV for the minority spin, which add in squares. In these sums the two spins have 0.30 and 0.29 states per eV and atom, with root-mean-square velocities of 3.53 and 3.54 × 10⁵ m/s. With one relaxation time, the current's spin polarisation is 1%, in favour of the majority spin.", "The remaining notes are on the crystal's structure and ground state.", "The magnetic order is undecided, since the lowest states are too close to rank with confidence."]}, "run_times": {"this_property": ["r²SCAN single point with band energies, 3 runs (8 atoms, 800 k-points, spin-polarised): from 19 s (bands at 125 k-points) to 21 s (bands at 320 k-points) on 16 vCPUs, summing to 61 s.", "BoltzTraP2, band interpolation and Boltzmann transport, 2 runs (8 atoms, 15 bands): 5 s (322 irreducible k-points) and 6 s (125 irreducible k-points) on 4 vCPUs (AMD EPYC).", "Together these used 17 vCPU-minutes."]}}